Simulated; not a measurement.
{"material": "perovskite SrTiO₃ with 1 Na for Sr and 1 Ta for Ti in 8 formula units, with its cations in a quasi-random order, stress-free", "wanted": "its permittivity, soft modes and gap, as a capacitor's dielectric", "series": ["perovskite SrTiO₃ with 1 M for Sr and 1 Ta for Ti in 8 formula units, with its cations in a quasi-random order, stress-free: M changes", "perovskite SrTiO₃ with n times 1 Na for Sr and 1 Ta for Ti, with its cations in a quasi-random order, stress-free: the share changes", "perovskite SrTiO₃ with 1 Na for Sr and 1 M for Ti in 8 formula units, with its cations in a quasi-random order, stress-free: M changes", "perovskite SrTiO₃ with 1 Na for Sr in 8 formula units, made neutral, with its cations in a quasi-random order, stress-free: what makes it neutral changes", "perovskite ATiO₃ with 1 Na for A and 1 Ta for Ti in 8 formula units, with its cations in a quasi-random order, stress-free: A changes"], "method": "Plane-wave PAW DFT in VASP 6.6.1 (a patched build, r10 and r13), at 0 K and without spin, in a neutral periodic cell, Sr₇NaTi₇TaO₂₄. It has a cutoff of 600 eV, mostly the GW potentials, a correction for Pulay stress, and 8 k-points, moved a quarter of a step off Γ. Its cations' order is the one in that cell whose pair correlations are nearest to a random alloy's. The learned potential PET-MAD searched for distortions from 34 shaken starts, and PBEsol relaxed its lowest 3 minima and went on from the lowest. Each functional relaxed the atoms and the lattice itself, and went on downhill wherever a vibration at Γ was unstable, alone or with a strain, whose stiffness was taken from the learned potential. So only distortions with this cell's period were tried. Force constants are by central differences: along all 117 directions in PBEsol, and along the soft and polar ones (24 in r²SCAN+rVV10 and 22 in the LDA) in the others, with PBEsol's between the rest. Optical permittivities and Born charges are by perturbation theory, which VASP doesn't have for meta-GGAs. So each permittivity that is labelled r²SCAN+rVV10 has that functional's structure and forces, but PBEsol's optical part and Born charges on that structure. For fields of 1 MV/cm, the atoms are relaxed at fixed strain under the field's forces on their zero-field Born charges, with the symmetry that the field leaves. Gaps are on a finer mesh through Γ. A hybrid's is for the r²SCAN+rVV10 structure, as PBEsol's gap there plus the hybrid's change from it on a coarse mesh. The dielectric-dependent hybrid is PBE0 with its share of exact exchange set to 1 over PBEsol's mean optical permittivity there. In r²SCAN+rVV10 the force on an atom of Na has a numerical ripple as it crosses the real-space grid. That was measured by sliding the whole crystal rigidly, at one k-point, and taken off the force constants, though some of it remains in the structure and in the values in a field. ", "definitions": "Permittivities are relative and at fixed strain, for one domain with classical ions at 0 K, and have no part from moving walls, hopping defects or carriers. a, b and c are the conventional axes of the ideal perovskite structure, as this cell deforms them. Where it shears them, values along a, b and c are along the three perpendicular directions that lie nearest to them. A mean is a third of the trace. A numerical range is for every force constant being 0.1 eV/Å² stiffer or softer, and a permittivity is given as over a value where a direction that carries a dipole is too flat to resolve. The permittivity between two fields is the change in electric displacement over the change in field, each applied to the relaxed cell. An axis's soft mode is the lowest transverse vibration that gives at least a tenth of the ions' permittivity along it, or else the one that gives most. Where several give about a tenth, a slight change in the forces can change which that is. A negative frequency is an imaginary one. A polar distortion is one that allows a polarisation which the ions on their ideal sites wouldn't, and may be only a dopant's off-centring. Shifts are from the nearest ideal sites, less the anions' mean shift. Their polarisation has no part from the electrons, and includes that of the atoms that move around a dopant or vacancy, which isn't ferroelectricity. Space groups hold within 0.012 Å, and coordinations are Hoppe's effective ones. A cell's framework is the bonds of the cations on Ti's sites, up to 1.3 times each one's mean length. The cell counts as its phase while it keeps most of the ideal framework's bonds, gains few others, and keeps roughly its shape, so it may be tilted, distorted, or rebuilt around a dopant.", "known_errors": ["Against measurements, where the first method is judged by marks that were set beforehand. In these checks alone, a cell with any polar distortion counts as having a 1/ε of 0, since none of the measured crystals is ferroelectric.", "1/ε of titanates and KTaO₃ at room temperature, in r²SCAN+rVV10, PBEsol and the LDA: 5 values are off by a mean 46%, 61% and 32%, or with signs −43%, −61% and −12% (mark 20%). That misses. Scored again afterwards, with each polar cell's own permittivity: 5 values are off by a mean 36%, 42% and 32%, or with signs −33%, −41% and −12%.", "1/ε of rutile, titanates and BaZrO₃ under 50 K, in r²SCAN+rVV10, PBEsol and the LDA: 6 values are off by a mean 32%, 49% and 31%, or with signs −27%, −49% and −2.7% (mark 20%). That misses.", "1/ε between undoped oxides or their axes, in r²SCAN+rVV10, PBEsol and the LDA: 20 changes are off by 23%, 24% and 26% of their mean size (mark 50%); the sign is right in 20, 20 and 20 of 20 (mark 80%). That passes. Scored again afterwards, with each polar cell's own permittivity: 20 changes are off by 24%, 26% and 26% of their mean size; the sign is right in 20, 19 and 20 of 20.", "1/ε with doping or alloying, in rutile, perovskites and MgO, where Al in rutile has only a sign, in r²SCAN+rVV10, PBEsol and the LDA: 7 changes are off by 132%, 122% and 136% of their mean size (mark 50%); the sign is right in 8, 5 and 7 of 10 (mark 80%). That misses. Scored again afterwards, with each polar cell's own permittivity: 7 changes are off by 62%, 72% and 63% of their mean size; the sign is right in 8, 6 and 7 of 10.", "Whether a crystal, alloy or strained film is ferroelectric when cold, in r²SCAN+rVV10, PBEsol and the LDA: it's right in 17, 15 and 17 of 19 (mark 80%). That passes.", "SrTiO₃'s permittivity between ±1 MV/cm at room temperature, from a fit that is probably extrapolated, and which of two directions in rutile a field lowers more, in r²SCAN+rVV10, PBEsol and the LDA: 1 value is off by 39%, 54% and 17%, or with signs 39%, 54% and 17% (mark 30%); the sign is right in 1, 1 and 1 of 1 (mark 100%). That misses.", "Undoped oxides' soft modes at room temperature, in r²SCAN+rVV10, PBEsol and the LDA: 11 values are off by a mean 17%, 27% and 15%, or with signs −14%, −27% and −9% (mark 15%). That misses.", "Undoped oxides' lattice constants at room temperature, in r²SCAN+rVV10, PBEsol and the LDA: 12 values are off by a mean 0.2%, 0.3% and 1.2%, or with signs −0.2%, −0.3% and −1.2% (mark 0.5%). That passes.", "Undoped oxides' optical permittivity, which for the first method is PBEsol's on its structure, in r²SCAN+rVV10, PBEsol and the LDA: 7 values are off by a mean 15%, 16% and 15%, or with signs 15%, 16% and 15% (mark 10%). That misses.", "Undoped oxides' gaps, mostly optical ones, in HSE06, the dielectric-dependent hybrid, r²SCAN+rVV10, PBEsol and the LDA: 18 values are off by a mean 8%, 6%, 29%, 42% and 40%, or with signs −2.6%, 3.0%, −29%, −42% and −40% (mark 10%); 11 changes are off by 38%, 20%, 38%, 48% and 43% of their mean size (mark 50%); the sign is right in 10, 11, 10, 9 and 10 of 11 (mark 80%). That passes.", "Undoped SrTiO₃ is slightly ferroelectric here in r²SCAN+rVV10 and PBEsol, but not in the LDA, so a change that undoes this can raise its permittivity. The real crystal isn't polar even when cold, because of its ions' quantum motion, which is left out here.", "A ferroelectric cell's permittivity is that of one frozen domain. So a dopant or strain that makes it more polar can lower it here, and yet raise it at room temperature, by bringing the Curie point nearer. No such permittivity has a check against measurements.", "A finer k-mesh moved a soft mode's force constant by up to 0.1 eV/Å² in rutile, anatase and SrTiO₃, which is about 3% of a permittivity of 100, and 30% of one of 1,000. Equivalent axes can differ by as much. Four cases were repeated whole on finer meshes, which moved their gaps by under 1%.", "In the first 63 repeats in Quantum ESPRESSO, with other potentials, PBEsol's 1/ε differed by a median 3%. Soft crystals differed more: KTaO₃'s permittivity was about 330 here and 2,500 there, and BaO's 109 and 75.", "A doped cell is one arrangement, and not an average over them. So the arrangement, and the cell's shape, can decide the sign of a change, and of a trend with the share.", "The learned potential slightly favours polar forms. Of the first 135 cells that were searched again from another seed, two ended lower, by 1 and 4 meV per formula unit. "], "doubts": ["Some of these results are doubtful; see the notes after them."], "static_permittivity_along_a_b_c": {"r²SCAN+rVV10": [128, 139, 139], "PBEsol": [124, 141, 141], "LDA": [236, 183, 183]}, "mean_static_permittivity": {"r²SCAN+rVV10": 136, "PBEsol": 135, "LDA": 201}, "principal_static_permittivities": {"r²SCAN+rVV10": [89.9, 138, 179], "PBEsol": [83.7, 133, 189], "LDA": [116, 238, 248]}, "optical_permittivity_along_a_b_c": {"PBEsol on the r²SCAN+rVV10 structure": [5.97, 5.96, 5.96], "PBEsol": [5.94, 5.92, 5.92], "LDA": [6.12, 6.06, 6.06]}, "along c (the most polarisable axis in PBEsol)": {"static_permittivity's_numerical_range": {"r²SCAN+rVV10": [128, "no upper bound"], "PBEsol": [124, "no upper bound"], "LDA": [156, "no upper bound"]}, "permittivity_between_fields_of_±1_MV_per_cm": {"r²SCAN+rVV10": 218, "PBEsol": 236, "LDA": 204}, "polarisation_gained_in_each_field_uC_per_cm2": {"r²SCAN+rVV10": [30.1, 8.3], "PBEsol": [32.84, 8.73], "LDA": [26.0, 10.02]}, "energy_stored_in_each_field_J_per_cm3": {"r²SCAN+rVV10": [7.49, 3.8], "PBEsol": [7.21, 3.91], "LDA": [8.13, 4.33]}}, "soft_mode_along_a_b_c_per_cm": {"r²SCAN+rVV10": [93, 97, 97], "PBEsol": [94, 31, 31], "LDA": [77, 24, 24]}, "its_share_of_the_ions'_permittivity": {"r²SCAN+rVV10": [0.12, 0.25, 0.25], "PBEsol": [0.11, 0.12, 0.12], "LDA": [0.48, 0.13, 0.13]}, "the_cell's_lowest_and_highest_optical_vibration_per_cm": {"PBEsol": [31, 863]}, "gap_eV": {"r²SCAN+rVV10": 2.45, "PBEsol": 2.07, "LDA": 1.99, "HSE06": 3.55, "dielectric-dependent hybrid": 3.55}, "dielectric-dependent_hybrid's_share_of_exact_exchange": 0.168, "space_group": {"r²SCAN+rVV10": "Cm, with a polar distortion", "PBEsol": "Cm, with a polar distortion", "LDA": "Cm, with a polar distortion"}, "a_b_c_A": {"r²SCAN+rVV10": [3.897, 3.907, 3.907], "PBEsol": [3.892, 3.904, 3.904], "LDA": [3.85, 3.867, 3.867]}, "angles_deg": {"r²SCAN+rVV10": [89.9, 89.9, 89.9], "PBEsol": [89.9, 89.9, 89.9], "LDA": [89.9, 89.9, 89.9]}, "volume_per_formula_unit_A3": {"r²SCAN+rVV10": 59.48, "PBEsol": 59.3, "LDA": 57.57}, "mean_polar_shift_of_Ti_along_a_b_c_A": {"r²SCAN+rVV10": [-0.056, -0.057, -0.057], "PBEsol": [-0.06, -0.063, -0.063], "LDA": [-0.034, -0.046, -0.046]}, "polarisation_of_the_ions'_shifts_by_formal_charges_uC_per_cm2": {"r²SCAN+rVV10": 13.3, "PBEsol": 14.6, "LDA": 10.3}, "mean_angle_at_the_anions_that_join_octahedra_deg": {"r²SCAN+rVV10": 170.0, "PBEsol": 169.0, "LDA": 168.8}, "what_explains_them_in_r²SCAN+rVV10": {"by_element": {"Sr": {"mean_bond_A": 2.723, "shortest_bond_A": 2.565, "coordination": 11.2, "largest_shift_A": 0.13, "mean_PBEsol_born_charge_along_a_b_c_e": [2.53, 2.54, 2.54]}, "Na": {"mean_bond_A": 2.718, "shortest_bond_A": 2.457, "coordination": 10.3, "largest_shift_A": 0.19, "mean_PBEsol_born_charge_along_a_b_c_e": [1.14, 1.18, 1.18]}, "Ti": {"mean_bond_A": 1.947, "shortest_bond_A": 1.866, "coordination": 5.8, "largest_shift_A": 0.12, "mean_PBEsol_born_charge_along_a_b_c_e": [6.93, 6.92, 6.92]}, "Ta": {"mean_bond_A": 1.97, "shortest_bond_A": 1.935, "coordination": 6.0, "largest_shift_A": 0.05, "mean_PBEsol_born_charge_along_a_b_c_e": [7.96, 7.88, 7.88]}, "O": {"largest_shift_A": 0.31, "mean_PBEsol_born_charge_along_a_b_c_e": [-3.14, -3.14, -3.14]}}, "framework's_bonds": {"ideal": 48, "lost": 0, "new": 0}, "valence_edge": {"over_the_mean_potential_at_the_oxygen_cores_eV": 122.27, "elements'_shares": {"O": 0.98}}, "conduction_edge": {"over_the_mean_potential_at_the_oxygen_cores_eV": 124.71, "elements'_shares": {"Ti": 0.82, "Ta": 0.1, "O": 0.05}}}, "changes": {"from": "perovskite SrTiO₃, stress-free", "1000 over the mean static permittivity": {"r²SCAN+rVV10": 5.9, "PBEsol": 4.3, "LDA": 3.5, "methods_agree_on_the_sign": "yes"}, "the permittivity between fields of ±1 MV/cm along the most polarisable axis": {"r²SCAN+rVV10": -21.0, "PBEsol": -31.0, "LDA": 9.0, "methods_agree_on_the_sign": "no"}, "the gap, in eV": {"r²SCAN+rVV10": 0.07, "PBEsol": -0.05, "LDA": 0.01, "HSE06": 0.06, "dielectric-dependent hybrid": 0.13, "methods_agree_on_the_sign": "no"}}, "r²SCAN+rVV10_structure": {"cell_A": [[7.795, 0.007, 0.007], [0.007, 7.813, 0.006], [0.007, 0.006, 7.813]], "fractional_positions": {"Sr": "0.9937 0.0026 0.9912; 0.9947 0.4924 0.9924; 0.9937 0.4912 0.5026; 0.5022 0.0025 0.9934; 0.5026 0.0042 0.5042; 0.5011 0.4910 0.9910; 0.5022 0.4934 0.5025", "Na": "0.9786 0.0015 0.5015", "Ti": "0.2423 0.2470 0.2463; 0.2455 0.2422 0.7422; 0.2423 0.7463 0.7470; 0.7445 0.2420 0.2481; 0.7496 0.2445 0.7445; 0.7503 0.7446 0.2446; 0.7445 0.7481 0.7420", "Ta": "0.2461 0.7527 0.2527", "O": "0.2574 0.2525 0.0032; 0.0036 0.2295 0.2450; 0.2836 0.0024 0.2487; 0.2513 0.2550 0.5013; 0.0023 0.2583 0.7583; 0.2513 0.0013 0.7550; 0.2256 0.7530 0.0018; 0.0008 0.7799 0.2799; 0.2256 0.5018 0.2530; 0.2836 0.7487 0.5024; 0.0036 0.7450 0.7295; 0.2574 0.5032 0.7525; 0.7480 0.2521 0.0016; 0.5034 0.2772 0.2557; 0.7242 0.0023 0.2489; 0.7548 0.2536 0.5015; 0.5029 0.2470 0.7470; 0.7548 0.0015 0.7536; 0.7774 0.7525 0.0044; 0.5018 0.7263 0.2263; 0.7774 0.5044 0.2525; 0.7242 0.7489 0.5023; 0.5034 0.7557 0.7772; 0.7480 0.5016 0.7521"}}, "notes_on_the_results": {"doubts": ["In r²SCAN+rVV10, PBEsol and the LDA a vibration that carries a dipole is so soft that the static permittivity along c (the most polarisable axis in PBEsol) is uncertain by more than 20%.", "In r²SCAN+rVV10, PBEsol and the LDA a field of 1 MV/cm seems to switch the cell to another polarisation or form, which may even lie slightly lower, so the permittivity between the fields includes that jump, and may not be reversible.", "In r²SCAN+rVV10, PBEsol and the LDA the cell is polar, so its permittivity may be a frozen ferroelectric's, and far from that at room temperature.", "In the LDA a vibration is so flat that the space group, and the directions of any tilts or polarisation, aren't settled."]}, "run_times": ["a search with the learned potential PET-MAD, 3 runs (20 to 40 atoms): 101 to 474 s each on 16 vCPUs (AMD EPYC).", "PBEsol relaxation in VASP, 4 runs (40 atoms): 344 to 684 s each on 32 vCPUs (AMD EPYC).", "PBEsol forces on displaced atoms in VASP, 8 runs (40 atoms): 1,538 to 2,584 s each on 32 vCPUs (AMD EPYC, Intel Xeon).", "r²SCAN+rVV10 relaxation in VASP, 3 runs (40 atoms): 794 to 1,650 s each on 32 vCPUs (AMD EPYC).", "PBEsol permittivity and Born charges by perturbation theory in VASP, 2 runs (40 atoms): 1,041 to 1,953 s each on 32 vCPUs (AMD EPYC).", "r²SCAN+rVV10 forces on displaced atoms in VASP, 8 runs (40 atoms): 848 to 1,214 s each on 32 vCPUs (AMD EPYC, Intel Xeon).", "r²SCAN+rVV10 forces on a crystal that slides across the grid in VASP, 4 runs (20 to 40 atoms): 260 to 1,666 s each on 16 vCPUs (AMD EPYC, Intel Xeon).", "r²SCAN+rVV10 relaxation under constant forces in VASP, 9 runs (40 atoms): 998 to 2,328 s each on 32 vCPUs (AMD EPYC, Intel Xeon).", "r²SCAN+rVV10 levels on a fine mesh in VASP (40 atoms): 1,027 s on 32 vCPUs (AMD EPYC).", "PBEsol relaxation under constant forces in VASP, 2 runs (40 atoms): 546 to 1,061 s each on 32 vCPUs (AMD EPYC).", "PBEsol levels on a fine mesh in VASP, 2 runs (40 atoms): 602 to 632 s each on 32 vCPUs (AMD EPYC).", "LDA relaxation in VASP (40 atoms): 462 s on 32 vCPUs (AMD EPYC).", "LDA forces on displaced atoms in VASP, 3 runs (40 atoms): 465 to 939 s each on 32 vCPUs (AMD EPYC, Intel Xeon).", "LDA permittivity and Born charges by perturbation theory in VASP (40 atoms): 2,156 s on 32 vCPUs (Intel Xeon).", "LDA relaxation under constant forces in VASP, 2 runs (40 atoms): 835 s each on 32 vCPUs (AMD EPYC, Intel Xeon).", "LDA levels on a fine mesh in VASP (40 atoms): 883 s on 32 vCPUs (AMD EPYC).", "HSE06 single point in VASP, 3 runs (20 to 40 atoms): 371 to 2,311 s each on 32 vCPUs (AMD EPYC).", "dielectric-dependent hybrid single point in VASP (40 atoms): 1,346 s on 32 vCPUs (Intel Xeon).", "PBEsol relaxation in VASP, 5 runs (20 atoms): 74 to 316 s each on 16 vCPUs (AMD EPYC, Intel Xeon).", "PBEsol forces on displaced atoms in VASP, 4 runs (20 atoms): 404 to 1,289 s each on 16 vCPUs (AMD EPYC, Intel Xeon).", "r²SCAN+rVV10 relaxation in VASP, 3 runs (20 atoms): 293 to 1,237 s each on 16 vCPUs (AMD EPYC).", "PBEsol permittivity and Born charges by perturbation theory in VASP, 2 runs (20 atoms): 524 to 1,308 s each on 16 vCPUs (AMD EPYC).", "r²SCAN+rVV10 forces on displaced atoms in VASP, 6 runs (20 atoms): 590 to 849 s each on 16 vCPUs (AMD EPYC).", "LDA relaxation in VASP, 2 runs (20 atoms): 160 to 856 s each on 16 vCPUs (AMD EPYC).", "LDA forces on displaced atoms in VASP, 3 runs (20 atoms): 135 to 421 s each on 16 vCPUs (AMD EPYC).", "PBEsol levels on a fine mesh in VASP, 2 runs (20 atoms): 158 to 176 s each on 16 vCPUs (AMD EPYC)."]}